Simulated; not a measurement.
{"material": "amorphous Pb₂₈Bi₂₄Ti₁₃Te₃₅ oxide", "family": "optical oxide films and glasses", "design": {"base": "Te", "second": "Ti", "second_percent": 13, "third": "Pb", "third_percent": 28, "fourth": "Bi", "fourth_percent": 24}, "nominal_atomic_percent": {"Bi": 9.23, "O": 61.54, "Pb": 10.77, "Te": 13.46, "Ti": 5.0}, "method": "One cell of this glass, which learned potentials quenched from the melt and DFT then relaxed. One cell's values scatter about the glass's. Springs kept the hot anions from pairing. So fast a quench leaves more disorder than a real glass has, and the composition may really crystallise or unmix. VASP then calculated the cells in r²SCAN+rVV10 at one k-point, without spin. A cell counts as relaxed if no force is over 0.15 eV/Å. A learned potential proposes how the ions follow a strain or a field, and directions in which it slides are pinned. That can leave one cell's modulus a fifth too high. The moduli are Voigt's averages, an upper bound. Neighbours are counted within 1.32 times the cation's usual distance to its three nearest anions, and their means are over the cations. The mean bond length averages each kind of bond's median. The formation energy is from the elements' crystals and molecules, whose runs had their own cutoff and k-meshes, with no correction. The electrons' responses are plain r²SCAN's. ε∞ and the Born charges are from our DFT code, by perturbation theory on a 3×3×3 mesh, and the ions' part of κ from its r²SCAN+rVV10 forces at one k-point. For the charges and the ions' part, our DFT code first relaxed each cell's atoms and volume again, in r²SCAN+rVV10. ε∞, the other values and any relaxed structure shown are of the cells as VASP had relaxed them. The spectrum is VASP's, of independent electrons on a 2×2×2 mesh, with the empty bands raised by HSE06's shift. Tauc's line is fitted where α is 30,000 to 200,000 per cm, and no gap is given where it ends well below the cells' lowest transitions. The index is at 633 nm, from our DFT code's ε∞, with that spectrum's dispersion.", "check_against_measurements": {"summary": "Against measurements on dense films and bulk glasses of oxides and oxynitrides, this method's mean error, and its root-mean-square error in a change, were: density 1% low and 5% (45 cases); Young's modulus 18% low and 21% (29 cases); index 1% high and 3% (34 cases); dielectric constant κ 3% low and 37% (76 cases); Tauc gap 13% low and 23% (31 cases, and 1 with no value). Over amorphous materials of all sorts, they were 1% high and 2% for 50 bond lengths, and 1% high and 13% for 53 coordination numbers. No formation energy or thermal conductivity was compared. Those cases had ε∞, the Born charges and the forces from VASP, so the index and κ with our DFT code's haven't been compared with measurements.", "properties": {"density": {"bar": "met", "least_change_taken_as_resolved": "12%"}, "Young's modulus": {"bar": "missed, with an error in a change of 21% (23% among films), against a bar of 11% and 64% for predicting no change", "least_change_taken_as_resolved": "26%"}, "refractive index": {"bar": "missed, with an error in a change of 4.1% among films, against a bar of 3.5% and 19% for predicting no change", "least_change_taken_as_resolved": "7%"}, "dielectric constant κ": {"bar": "missed, with an error in a change of 37% (45% among films), against a bar of 15% and 90% for predicting no change", "least_change_taken_as_resolved": "57%"}, "Tauc gap": {"bar": "missed, with an error in a change of 23%, against a bar of 9% and 39% for predicting no change", "least_change_taken_as_resolved": "26%"}, "mean bond length": {"bar": "missed, with an error in a change of 2.7% among films, against a bar of 2% and 22% for predicting no change", "least_change_taken_as_resolved": "4%"}, "mean coordination number": {"bar": "missed, with an error in a change of 13% (15% among films), against a bar of 10% and 69% for predicting no change", "least_change_taken_as_resolved": "17%"}}}, "atoms_in_the_cell": {"Bi": 8, "O": 61, "Pb": 11, "Te": 14, "Ti": 5}, "density_g_per_cm3": 6.795, "youngs_modulus_gpa": null, "mean_coordination": 4.658, "mean_bond_length_angstrom": 2.208, "formation_energy_ev_per_atom": -1.544, "static_dielectric_constant": 23.857, "refractive_index": 2.25, "tauc_gap_ev": 3.448, "bulk_modulus_gpa": null, "shear_modulus_gpa": null, "electronic_dielectric_constant": 4.737, "hse06_gap_between_levels_at_gamma_ev": 3.325, "failures": [], "structure_from_the_learned_potential": {"cubic_cell_side_angstrom": 11.955, "positions_angstrom": {"Bi": [[4.954, 10.865, 3.042], [0.422, 5.468, 4.566], [9.037, 5.773, 3.48], [10.975, 2.241, 4.498], [0.269, 6.597, 10.076], [8.247, 9.55, 4.712], [2.21, 10.052, 0.173], [2.214, 7.824, 7.034]], "O": [[4.535, 0.965, 2.904], [0.499, 3.533, 5.478], [6.099, 9.117, 8.409], [4.565, 8.99, 11.081], [10.585, 5.55, 11.736], [8.536, 4.376, 1.257], [0.512, 10.893, 10.459], [11.054, 5.02, 8.318], [8.138, 10.894, 9.346], [6.407, 8.827, 1.654], [2.577, 7.684, 4.852], [3.68, 11.324, 9.832], [3.949, 9.905, 6.782], [4.411, 11.266, 0.587], [5.101, 5.061, 5.033], [1.034, 8.654, 8.893], [1.728, 0.228, 0.337], [2.934, 11.573, 4.695], [10.307, 9.195, 5.761], [7.823, 10.019, 6.824], [2.749, 2.247, 6.63], [6.937, 2.666, 6.69], [5.799, 0.058, 7.51], [2.804, 9.661, 2.379], [4.22, 4.224, 2.338], [0.375, 0.987, 6.034], [0.465, 1.703, 3.059], [10.392, 9.054, 9.791], [8.329, 4.649, 8.436], [10.147, 2.471, 7.562], [1.262, 0.829, 8.6], [5.622, 3.752, 8.896], [7.255, 11.437, 2.579], [2.294, 6.205, 9.342], [5.768, 6.607, 0.05], [1.294, 9.804, 6.406], [5.271, 1.237, 10.841], [2.339, 2.292, 10.61], [7.782, 4.369, 4.415], [0.473, 6.828, 6.511], [1.098, 7.545, 11.877], [8.233, 1.817, 9.588], [0.835, 4.528, 10.705], [9.483, 1.357, 2.589], [10.399, 8.592, 3.096], [6.423, 5.879, 2.697], [7.742, 1.164, 0.388], [6.051, 10.28, 5.06], [4.78, 7.995, 3.488], [10.96, 11.21, 3.915], [1.525, 4.638, 1.728], [3.577, 4.642, 11.43], [11.448, 1.633, 10.734], [0.243, 9.721, 1.255], [7.329, 8.375, 10.601], [8.683, 7.181, 1.077], [1.002, 7.414, 2.708], [3.576, 6.909, 1.645], [10.879, 4.294, 3.23], [10.366, 5.841, 5.211], [7.703, 7.544, 4.907]], "Pb": [[2.729, 1.942, 4.134], [11.416, 0.102, 1.808], [11.577, 3.629, 1.069], [5.495, 7.304, 5.464], [4.164, 1.487, 8.591], [6.766, 2.904, 10.933], [10.264, 6.912, 7.078], [9.401, 0.352, 10.867], [8.262, 9.324, 0.678], [3.608, 1.634, 0.748], [8.197, 0.909, 7.457]], "Te": [[8.705, 5.682, 11.898], [2.518, 4.287, 9.886], [5.967, 4.216, 3.605], [7.647, 1.3, 2.275], [11.559, 9.485, 4.358], [2.547, 11.219, 6.49], [5.556, 7.581, 10.397], [8.049, 9.168, 8.665], [0.956, 2.308, 7.257], [5.246, 11.173, 10.83], [9.97, 3.643, 8.995], [6.661, 4.319, 7.444], [11.723, 10.059, 8.927], [11.739, 7.878, 1.332]], "Ti": [[3.128, 5.12, 1.25], [5.536, 7.283, 1.883], [2.86, 8.017, 3.115], [5.794, 10.38, 6.893], [1.073, 0.916, 10.496]]}}, "structure_relaxed_by_dft": {"cubic_cell_side_angstrom": 11.932, "positions_angstrom": {"Bi": [[4.95, 10.83, 3.005], [0.45, 5.464, 4.568], [8.946, 5.986, 3.578], [10.958, 2.285, 4.488], [0.22, 6.569, 10.071], [8.31, 9.645, 4.689], [2.178, 10.012, 0.177], [2.225, 7.832, 7.1]], "O": [[4.583, 0.985, 2.908], [0.553, 3.525, 5.523], [6.047, 9.067, 8.345], [4.483, 8.921, 11.017], [10.586, 5.59, 11.826], [8.473, 4.367, 1.262], [0.474, 10.867, 10.446], [11.057, 4.96, 8.339], [8.068, 10.824, 9.346], [6.312, 8.873, 1.549], [2.626, 7.644, 4.879], [3.634, 11.315, 9.84], [3.928, 9.879, 6.708], [4.356, 11.203, 0.595], [4.935, 5.102, 4.867], [1.018, 8.644, 8.91], [1.686, 0.223, 0.35], [2.89, 11.54, 4.68], [10.305, 9.213, 5.823], [7.792, 9.985, 6.808], [2.789, 2.24, 6.643], [6.883, 2.624, 6.596], [5.765, 0.05, 7.478], [2.756, 9.623, 2.381], [4.409, 4.208, 2.159], [0.458, 0.974, 6.021], [0.459, 1.692, 3.035], [10.369, 9.005, 9.808], [8.365, 4.565, 8.271], [10.231, 2.391, 7.613], [1.299, 0.807, 8.595], [5.677, 3.726, 8.842], [7.231, 11.397, 2.503], [2.243, 6.188, 9.283], [5.714, 6.569, 0.042], [1.279, 9.811, 6.448], [5.284, 1.189, 10.892], [2.327, 2.312, 10.603], [7.663, 4.625, 4.605], [0.479, 6.851, 6.531], [1.056, 7.525, 11.885], [8.227, 1.812, 9.534], [0.838, 4.526, 10.717], [9.42, 1.314, 2.72], [10.365, 8.524, 3.207], [6.46, 5.945, 2.688], [7.85, 1.188, 0.389], [6.068, 10.334, 5.01], [4.781, 8.034, 3.454], [10.982, 11.136, 3.941], [1.657, 4.557, 1.724], [3.59, 4.696, 11.305], [11.428, 1.657, 10.671], [0.218, 9.673, 1.314], [7.238, 8.295, 10.531], [8.623, 7.192, 1.085], [0.992, 7.336, 2.712], [3.574, 6.892, 1.658], [10.967, 4.252, 3.273], [10.358, 5.862, 5.223], [7.747, 7.605, 4.763]], "Pb": [[2.716, 1.919, 4.149], [11.363, 0.067, 1.831], [11.626, 3.605, 1.108], [5.469, 7.29, 5.405], [4.18, 1.519, 8.563], [6.763, 2.893, 10.913], [10.261, 6.876, 7.123], [9.417, 0.333, 10.806], [8.19, 9.319, 0.562], [3.581, 1.625, 0.787], [8.149, 0.878, 7.421]], "Te": [[8.7, 5.672, 11.91], [2.476, 4.273, 9.834], [5.991, 4.278, 3.573], [7.622, 1.29, 2.257], [11.564, 9.426, 4.421], [2.537, 11.218, 6.484], [5.464, 7.505, 10.358], [7.971, 9.119, 8.628], [0.981, 2.305, 7.249], [5.197, 11.139, 10.825], [9.956, 3.59, 8.998], [6.67, 4.281, 7.355], [11.664, 10.022, 8.93], [11.697, 7.84, 1.36]], "Ti": [[3.217, 5.106, 1.18], [5.517, 7.305, 1.848], [2.841, 7.988, 3.129], [5.763, 10.356, 6.829], [1.075, 0.918, 10.472]]}}, "notes_on_the_results": {"why_null": "Values of youngs_modulus_gpa, bulk_modulus_gpa and shear_modulus_gpa that aren't known to be sound are left out."}, "run_times": ["r²SCAN response to a field in our DFT code, 8 runs (96 to 104 atoms): 37 to 46 s each on one H100.", "r²SCAN+rVV10 relaxation in our DFT code, 4 runs (96 to 104 atoms): 80 to 553 s each on 8 vCPUs (AMD EPYC, Intel Xeon).", "r²SCAN+rVV10 force constants in our DFT code, along moves proposed by the learned potential PET-MAD-S 1.6, 4 runs (96 to 104 atoms): 171 to 656 s each on 8 vCPUs (AMD EPYC, Intel Xeon)."]}